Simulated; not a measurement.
{"formula": "FeNi2Pt6", "space_group": "P4_2/mnm", "property": "electric field gradients and quadrupole couplings", "method": {"name": "r²SCAN", "program": "our DFT code", "known_error": "These runs use our DFT code's usual PAW data, as the ground state did."}, "notes": ["The gradients are for atoms at rest. Vzz is the tensor's principal value of largest size. A coupling is the size of eQVzz/h, for the isotope's tabulated quadrupole moment Q (Stone, IAEA, INDC(NDS)-0833, 2021). A site's number counts its element's sites in the structure's order.", "Spin–orbit coupling is left out, which can move the gradients at and beside Pt. In our tests it moved some heavy elements' by next to nothing, and Bi's in Bi₂Se₃ by over half.", "The gradients are those of the magnetic state, whose order, uneven filling of the orbitals or slight distortion can give a site a gradient or an asymmetry that the structure's symmetry forbids. Where it makes a site's atoms differ, the largest is given. An NQR line leaves out the hyperfine field of that order, which would split it.", "The remaining notes are on the crystal's structure and ground state.", "r²SCAN puts the magnetic metals Cr, Fe and Co too low in energy beside many of their compounds, so one that has been made can seem unstable, most of all where that element is among its competing phases.", "r²SCAN can give a metal moments that are too large, or that the real one lacks, and can choose the wrong order."], "caution": "Some of these results are doubtful; see the notes after them.", "values": {"sites": {"Fe": {"Vzz_1e21_V_per_m2": -2.07, "asymmetry": 0.42}, "Ni": {"Vzz_1e21_V_per_m2": 3.78, "asymmetry": 0.42, "isotope": "61Ni", "quadrupole_coupling_size_MHz": 14.8, "highest_NQR_line_MHz": 7.61}, "Pt1": {"Vzz_1e21_V_per_m2": 4.83, "asymmetry": 0.49, "Vzz_axis": "at right angles to c"}, "Pt2": {"Vzz_1e21_V_per_m2": 3.24, "asymmetry": 0.17, "Vzz_axis": "at right angles to c"}}}, "structure": {"cell": {"a": 8.076, "c": 3.877}, "sites": [["Fe", "2a", 0, 0, 0], ["Ni", "4f", 0.3292, 0.3292, 0], ["Pt", "4g", 0.3471, 0.6529, 0], ["Pt", "8i", 0.0046, 0.6754, 0]], "relaxed_in": "r²SCAN", "starting_structure": "a calculated one from the Alexandria database"}, "ground_state": {"method": "r²SCAN", "program": "our DFT code", "energy_above_hull_meV_per_atom": 12, "magnetic_order": "ferromagnetic"}, "notes_on_the_results": {"notes": ["By Löwdin's projections in our DFT code, Pt1's d orbitals hold 9.00 electrons, and dxy + dx²−y² − (dxz + dyz)/2 − dz² is −0.08, with z along the axis of Vzz; Pt2's d orbitals hold 9.02 electrons, and dxy + dx²−y² − (dxz + dyz)/2 − dz² is −0.05, with z along the axis of Vzz. These counts move charge from anions to cations, so they compare only between sites with like neighbours, and to about 0.03 electron. A positive imbalance makes Vzz more positive, but uneven p orbitals, which aren't counted, often outweigh it.", "The gradient at Pt1 and Pt2 is what is left of large parts that cancel.", "The gradient at Ni is less sure than the known error says. In our repeats of gradients over 0.3 × 10²¹ V/m² that passed our other checks, our DFT code's and VASP's sizes differed by over a quarter at 17 of 48 sites of Ni, against 4% of the sites of most other elements.", "At Fe and Ni, a coarser mesh of k-points may change the gradient by up to a quarter, or by 0.04 × 10²¹ V/m² where it is small.", "We haven't compared a gradient at Pt1 and Pt2 with measurement, so the known error doesn't cover it.", "The remaining notes are on the crystal's structure and ground state.", "The crystal lies 12 meV per atom above another structure of this formula, one built by analogy with a form of FeNi₂Pd₆, in space group Fmmm."]}, "run_times": {"this_property": ["Our DFT code, r²SCAN single point with electric field gradients (18 atoms, 704 k-points, spin-polarised): 4.5 min on 16 vCPUs (Intel Xeon).", "Our DFT code, r²SCAN single point with electric field gradients on a coarser k-mesh as a check (18 atoms, 350 k-points, spin-polarised): 5.6 min on 4 vCPUs (Intel Xeon).", "Our DFT code, r²SCAN single point (18 atoms, 350 k-points, spin-polarised): 2.1 min on 16 vCPUs (Intel Xeon).", "Together these used 2.2 vCPU-hours."]}}